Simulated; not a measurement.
{"series": "Mo adatoms at steps of Ti", "what_changes": "the step", "about": "These values are gathered from the members' own records, and the series may have further members that aren't given here. A pair of members is compared in the methods that have both. The methods disagree on it if two put it in opposite orders, each by more than any stated margin, and it's otherwise too close to tell if one is within that margin. Signs are counted likewise. A percentage is null where the mean size is within the margin. Agreement between methods doesn't show that they're right.", "quantities": [{"quantity": "adsorption energy at the step's foot, in eV", "methods_and_checks": ["Plane-wave PAW in the DFT code. Sites and paths were searched on a learned potential that was corrected to each member's first method, and were converged in every semilocal one, while any hybrid's values are single points. The steps lie only four to six rows apart, and wider terraces weren't tried. That, the slab's thinness and its k-mesh can each move a small value by a large part of itself. An adsorption energy is from the clean slab and the free atom, and is negative where the atom binds. Against 26 measured adsorption energies of metal atoms, nearly all on metals, r²SCAN+rVV10's median error is 26% (0.53 eV; always guessing the measured median gives 15%), and it binds too strongly in 21. That misses our mark of 10%."], "members": [{"member": "a B step (with a triangular microfacet) of Ti(0001)", "note": "Its own record lists a doubt, and the adatom is only metastable on the surface.", "PBEsol": -6.607, "r²SCAN+rVV10": -5.289, "RPBE": -5.137}, {"member": "an A step (with a square microfacet) of Ti(0001)", "note": "Its own record lists a doubt, and the adatom is only metastable on the surface.", "PBEsol": -6.4, "r²SCAN+rVV10": -5.135, "RPBE": -5.041}], "agreement": {"margin": 0.02, "all methods": {"on_each_member's_sign": {"agree": 2, "disagree": 0}, "on_each_pair's_order": {"agree": 1, "disagree": 0}}, "r²SCAN+rVV10 against PBEsol": {"on_each_member's_sign": {"agree": 2, "disagree": 0}, "on_each_pair's_order": {"agree": 1, "disagree": 0}, "mean_difference": 1.29, "mean_absolute_difference_as_percent_of_the_mean_size": 19.9, "mean_absolute_difference_in_changes_between_members_as_percent_of_their_mean_size": 25.6}, "RPBE against PBEsol": {"on_each_member's_sign": {"agree": 2, "disagree": 0}, "on_each_pair's_order": {"agree": 1, "disagree": 0}, "mean_difference": 1.41, "mean_absolute_difference_as_percent_of_the_mean_size": 21.7, "mean_absolute_difference_in_changes_between_members_as_percent_of_their_mean_size": 53.6}}}]}